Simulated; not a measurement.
{"formula": "Fe4O5", "space_group": "Cmcm", "property": "a calculation that gave no result", "of": {"calculation": "a search for hops corrected in HSE06", "settings": {"ion": "O", "by": "vacancy", "directions": 1}}, "method": {"name": "a search for hops corrected in HSE06, for the crystal as relaxed in r²SCAN+U (U = 2.5 eV on Fe)", "program": "dft"}, "notes": ["The remaining notes are on the crystal's structure and ground state.", "In our tests on oxides, the gap in r²SCAN with a U missed measured ones by 0.5 eV on average, and was about as often too wide as too narrow.", "r²SCAN+U can choose the wrong magnetic order, or give one to a crystal that really has none."], "caution": "Some of these results are doubtful; see the notes after them.", "structure": {"cell": {"a": 2.885, "b": 9.946, "c": 12.593}, "sites": [["Fe", "4a", 0, 0, 0], ["Fe", "4c", 0, 0.4944, 0.25], ["Fe", "8f", 0, 0.2625, 0.6156], ["O", "4c", 0, 0.8458, 0.25], ["O", "8f", 0, 0.0793, 0.1484], ["O", "8f", 0, 0.3654, 0.0358]], "relaxed_in": "r²SCAN+U (U = 2.5 eV on Fe)", "starting_structure": "a measured one from the Crystallography Open Database"}, "ground_state": {"method": "r²SCAN+U", "program": "dft", "energy_above_hull_meV_per_atom": 68, "magnetic_order": "antiferromagnetic", "kind_of_order_is_decided_in_this_method": false}, "notes_on_the_results": {"notes": ["Those differ slightly, which adds to the error of any difference between the runs, and can by itself fail a check.", "No barrier is given for O by vacancies, since in the vacancy's supercell, atoms over 4.5 Å from the vacancy ended with their orbitals filled otherwise than in the perfect crystal. The search ran in the learned potential PET-OMat, in a supercell of 108 atoms that repeats every 8.8 Å, with the crystal's lattice held. The vacancy is made by removing O²⁻, against a uniform background charge. The lattice is r²SCAN+U's, and HSE06's own could give another barrier. r²SCAN+U by the DFT code ran first, and put the saddle that seems to limit the path at 0.31 eV above one form of the vacancy, which needn't be the lowest in r²SCAN+U, with no correction for the cell's size. That isn't HSE06's value. In PET-OMat the perfect supercell is slightly unstable: relaxed from small random shifts, its atoms end up to 0.17 Å from their sites, and its energy falls by 0.4 meV per atom, or 0.04 eV in all. The hops are those of the distorted supercell, with one of each kind standing for the rest. As the potential relaxes it in this supercell, without DFT, the vacancy is lowest at O2. It is 0.37 eV higher at O1 and 0.66 eV higher at O3. In HSE06, O1 is the lowest, and O2 is 0.14 eV higher. Energies are counted from the vacancy's lowest form, and the potential's values, in the same supercell, are in brackets. Those values and all of the potential's other figures below come from structures that the potential relaxed and DFT didn't. The potential's figures are counted from its own lowest form, which it puts 0.37 eV below the one that is lowest in HSE06. The vacancy's hop calculated in HSE06 is one from O1 to O1, of 2.89 Å along a, with its saddle at 0.15 eV (0.55). DFT's steps broke off before they had settled the saddle at 0.15 eV, so that energy is only the last step's, and is no result. The potential's own energies, on structures that it relaxed and DFT didn't, give 0.55 eV in this supercell. Taken as they stand, DFT's give a path along a at 0.15 eV. That figure comes from a run that broke down, so it is no result. The potential's own figures are also in doubt, since the vacancy's forms shift against each other by 0.20 eV between supercells of 108 and 324 atoms. Within one search, any second potential only recalculates the energies, with no atom moved, and its figures aren't given here.", "The remaining notes are on the crystal's structure and ground state.", "An atom of Fe has a shortest bond of 2.03 Å, against 2.20 in the starting structure.", "The lowest calculated mixture of competing phases rests on the fitted energy of Fe, with which that metal's compounds are usually off by 0.1 eV for each of its atoms, and seldom by over 0.3. Alloys and other metal-rich compounds of Fe are left out in r²SCAN+U, and one of them might lower the mixture.", "The magnetic order is undecided, since the lowest states are too close to rank with confidence.", "In its magnetic order, a distortion shifts atoms by up to 0.03 Å, which is averaged out in the structure that is given."]}, "run_times": {"this_calculation": ["HSE06 single point, 2 runs (36 atoms, 6 k-points, spin-polarised): 25 to 26 s each on 16 vCPUs (AMD EPYC).", "HSE06 single point, 15 runs (107 atoms, 4 k-points, spin-polarised, charged cell): 4.3 to 8.0 min each on 32 vCPUs, summing to 91 min.", "r²SCAN+U single point (36 atoms, 6 k-points, spin-polarised): 15 s on 4 vCPUs (AMD EPYC).", "r²SCAN+U single point, 6 runs (107 atoms, 4 k-points, spin-polarised, charged cell): 2.7 to 5.9 min each on 16 vCPUs (AMD EPYC), summing to 26 min.", "The learned potential PET-OMat, relaxations and nudged elastic bands for a vacancy's hops, then single points of the smaller cell in MACE-MPA-0 (107 atoms, at least 9 paths, minima and saddles relaxed again with 323 atoms): 8.0 min on 16 vCPUs (AMD EPYC).", "The learned potential PET-OMat, finite-difference Hessian to precondition DFT's steps, 3 runs (107 atoms): 2.1 to 2.8 min each on 4 vCPUs (AMD EPYC), summing to 7.0 min.", "r²SCAN+U single point, 5 runs (107 atoms, 4 k-points, spin-polarised, charged cell): 13 to 14 min each on 16 vCPUs (AMD EPYC), summing to 68 min.", "r²SCAN+U single point, 11 runs (107 atoms, 4 k-points, spin-polarised, charged cell): 13 to 29 min each on 32 vCPUs, summing to 4.3 h.", "r²SCAN+U single point, with its SCF unconverged, 9 runs (107 atoms, 4 k-points, spin-polarised, charged cell): 12 to 16 min each on 16 vCPUs (AMD EPYC), summing to 2.1 h.", "Together these used 246 vCPU-hours."]}}